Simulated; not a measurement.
{"formula": "Ti2VO2(PO4)2", "space_group": "P2_1/c", "property": "Bader charges", "method": {"name": "r²SCAN+U (U = 1.4 eV on Ti and 1 eV on V), with Bader's analysis of the density", "program": "our DFT code", "known_error": "In our tests on over 100 crystals, our DFT code's and VASP's mean charges of an element differed by 0.01 e in the median, and by about 0.3 e at most, in perchlorates, where our DFT code's match a calculation with all the electrons."}, "notes": ["Sites are numbered by element in the order of the structure's list, and are given only where an element's atoms differ by 0.05 e or more.", "A Bader charge is not an oxidation state: in a salt it's usually smaller, and in an alloy it also counts how the atoms share the space.", "Our own script averages the atoms' charges, and gives any maximum of the density on a bond between two like atoms of a non-metal or metalloid to those atoms.", "The remaining notes are on the crystal's structure and ground state.", "In our tests on oxides, the gap in r²SCAN with a U missed measured ones by 0.5 eV on average, and was about as often too wide as too narrow.", "r²SCAN+U can choose the wrong magnetic order, or give one to a crystal that really has none."], "caution": "The crystal's structure or ground state is in some doubt; see the notes after the results.", "values": {"mean_charges_e": {"Ti": 2.4, "V": 1.65, "P": 3.91, "O": -1.43}, "charges_of_unlike_sites_e": {"O1": -1.53, "O2": -1.52, "O3": -1.16, "O4": -1.47, "O5": -1.46}, "mean_basin_volumes_Å3": {"Ti": 7.1, "V": 9.9, "P": 2.7, "O": 14.6}}, "structure": {"cell": {"a": 7.377, "b": 7.442, "c": 7.334, "beta": 119.29}, "sites": [["Ti", "4e", 0.2658, 0.2239, 0.7901], ["V", "2a", 0, 0, 0], ["P", "4e", 0.2476, 0.6221, 0.9982], ["O", "4e", 0.0589, 0.7482, 0.909], ["O", "4e", 0.2224, 0.0041, 0.3201], ["O", "4e", 0.2309, 0.1621, 1.0026], ["O", "4e", 0.2598, 0.5101, 0.1786], ["O", "4e", 0.4419, 0.7374, 0.0744]], "relaxed_in": "r²SCAN+U (U = 1.4 eV on Ti and 1 eV on V)", "starting_structure": "a guess, made by putting other elements into another crystal's structure, and relaxing or resizing it with learned potentials"}, "ground_state": {"method": "r²SCAN+U", "program": "our DFT code", "energy_above_hull_meV_per_atom": 0, "magnetic_order": "antiferromagnetic", "kind_of_order_is_decided_in_this_method": false}, "notes_on_the_results": {"notes": ["The remaining notes are on the crystal's structure and ground state.", "The magnetic order is undecided, since the lowest states are too close to rank with confidence.", "The gap depends on the order: in r²SCAN+U and on the same k-points, another state, with a net moment of 3.0 μB per formula unit, has a gap that is 0.06 eV narrower."]}, "run_times": {"this_property": ["Our DFT code, r²SCAN+U single point with Bader charges (30 atoms, 5×5×5 k-mesh, spin-polarised): 85 s on 16 vCPUs (AMD EPYC)."]}}